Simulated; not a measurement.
{"material": "amorphous SiO₂/largely crystalline HfO₂ with an oxide layer of 75% Sc and 25% Nb", "family": "dipole layers between amorphous silica and largely crystalline hafnia", "design": {"dopant": "Sc", "codopant": "Nb", "share": 25}, "added_cations_1e14_per_cm2": {"Nb": 1.81, "Sc": 5.44}, "method": "Learned potentials made this structure. NEP89 quenched the two films, and PET-MAD relaxed them, and then, with every mass set to 25 u, melted the middle of the stack at 5000 K, held it at 3200 K for 4.5 ps, cooled it to 1400 K in 9 ps and then to 100 K, and relaxed it. r²SCAN at 500 eV (PAW, Γ point, dipole correction) then relaxed it for up to 12 steps, towards 0.12 eV/Å. Atoms tagged 0 stayed where the potentials put them, and those tagged 2 moved as one body. The undoped stacks' and crystalline oxides' values were calculated beforehand in the DFT code, with the same PAW files. A threshold shift is the vacuum step of a blank, which is the same stack with a layer of HfO₂, less this stack's.", "check_against_measurements": "This method missed its check: for six elements, differences between mean shifts were 0.32 V off, where 0.25 was allowed and predicting no change gives 0.44. That supports a large change's direction, and not its size. The other quantities are unchecked. No measured shift was compared for Nb. Measured with Sc alone, in other stacks: −0.05 V for a whole film of its oxide, with fixed charge taken out (Adachi et al., ECS Transactions 11(4), 157, 2007).", "limits": "There is no silicon channel, gate metal or fixed charge, and the layer was put at the interface by hand. The potentials have no explicit long-range electrostatics. PET-MAD's energies favour large dipoles more than r²SCAN's do, so it probably exaggerates differences between layers. The slab's free faces can set its gap. The melt's height is fixed by an assumed volume for each oxide, which the added thickness mostly repeats.", "note": "This is one small glass. Its step scatters from glass to glass by 0.6 to 1.2 V, depending on the layer, so only the mean of many is a prediction. A state's shares are as the DFT code divides it among the atoms, and another division would give other shares.", "zero_of_the_shifts": "The blank only adds HfO₂ to HfO₂, which should shift nothing, yet its vacuum step lies 0.26 ± 0.05 V from that of the stack with no layer, for an unknown cause. So the zero of these shifts is unsure by about that much, and those from the blank were mostly more negative than the measured ones. This layer's mean shift is negative from the blank and positive from the stack with no layer, so the calculation doesn't show which way it moves a threshold.", "threshold_shift_of_all_cells_V": {"mean": -0.209, "standard_error": 0.058, "cells": 128, "mean_from_the_stack_with_no_layer": 0.055}, "r2SCAN": {"vacuum_step_hafnia_less_silica_eV": -1.365, "slab_gap_eV": 4.069, "highest_filled_state_shares": {"O": 0.94, "Si": 0.01, "Hf": 0.0, "Sc": 0.03, "Nb": 0.01}, "lowest_empty_state_shares": {"O": 0.3, "Si": 0.0, "Hf": 0.08, "Sc": 0.11, "Nb": 0.5}, "threshold_shift_V": -1.02, "largest_force_left_eV_per_angstrom": 0.071, "dopants": {"Nb": {"effective_coordination_number": 4.12, "oxygen_bond_angstrom": 1.882, "share_of_its_oxygens_on_Si": 0.3, "share_of_its_oxygens_on_Hf": 0.2}, "Sc": {"effective_coordination_number": 4.51, "oxygen_bond_angstrom": 2.05, "share_of_its_oxygens_on_Si": 0.55, "share_of_its_oxygens_on_Hf": 0.32}}, "Si_O_Si_bridges": 42, "oxygens_on_one_Si": 12, "O_O_bonds": 0}, "structure_from_the_learned_potentials": {"cell_angstrom": [10.5, 10.5, 29.0], "elements": "O Si Si Si O O O Si O O O Si Si O Si O Si Si Si O Si O O Si O O O Si Si O O O O O Si O O Si O O Si O O O O Si O O Si O O O O Si O Si O O O Si Si O O Si O O O O O O O O Hf O O Hf O O O O Hf O O Hf Hf O Hf O O O Hf O Hf O O O O O Hf O Hf O O O Hf O O Hf O O Hf Hf O O Hf O O O O Hf Hf O O O O Hf O Hf O O Hf O O O Hf O O O Hf O Hf O O Hf O O Sc Sc Nb O O O O O Sc O O O O O Sc Sc Sc O Nb O", "tags": "1110001111100100011011100101100111000101100000110010101100000111001000012121221112122112221111122121211122121111212222112211112222121122222211211111111111111111111111", "positions_angstrom": [[2.816, 4.842, 12.213], [3.942, 5.267, 11.148], [6.729, 6.951, 9.168], [1.159, 3.825, 6.017], [6.919, 7.622, 6.033], [6.469, 1.469, 6.254], [9.812, 4.279, 9.954], [8.181, 4.284, 10.29], [0.518, 0.614, 10.792], [5.673, 8.974, 16.13], [1.948, 0.136, 12.977], [8.874, 3.632, 6.342], [10.361, 4.846, 8.518], [2.119, 9.089, 15.159], [3.841, 4.795, 5.821], [1.033, 4.197, 7.604], [7.846, 0.888, 6.932], [7.232, 1.238, 9.955], [4.172, 0.057, 10.05], [4.77, 3.497, 5.422], [6.658, 4.885, 12.843], [7.787, 0.509, 11.296], [1.715, 2.57, 12.263], [8.081, 8.376, 6.916], [1.217, 0.791, 8.254], [7.498, 5.555, 9.532], [1.856, 8.238, 7.434], [1.572, 9.197, 13.66], [0.91, 10.177, 9.49], [8.982, 2.022, 6.636], [10.392, 9.069, 8.886], [5.372, 5.288, 11.924], [4.25, 9.296, 11.114], [7.238, 0.178, 14.37], [2.26, 1.358, 7.151], [3.602, 4.779, 7.42], [3.718, 9.927, 8.644], [5.846, 9.797, 14.681], [2.317, 4.683, 5.228], [7.52, 2.829, 9.927], [2.238, 3.753, 13.256], [7.567, 8.204, 8.476], [1.594, 2.268, 6.002], [10.159, 4.002, 5.391], [4.715, 6.122, 5.499], [6.066, 3.047, 6.305], [3.455, 6.771, 10.665], [5.637, 0.733, 10.031], [0.318, 7.854, 7.91], [0.245, 6.421, 8.684], [1.926, 9.062, 10.216], [8.157, 9.908, 6.375], [0.819, 4.165, 13.957], [4.162, 3.597, 8.362], [7.883, 4.41, 11.876], [2.95, 8.225, 11.184], [7.372, 3.883, 5.781], [3.384, 2.216, 7.963], [7.768, 0.681, 8.517], [3.17, 9.232, 7.268], [5.41, 7.195, 6.509], [4.045, 4.188, 9.888], [6.225, 7.58, 10.53], [1.831, 1.1, 11.706], [5.585, 6.609, 8.024], [2.811, 0.039, 6.375], [3.095, 1.083, 10.669], [9.612, 7.793, 6.789], [8.996, 4.578, 7.665], [4.389, 8.449, 6.577], [5.712, 3.369, 7.877], [2.305, 8.114, 12.656], [4.285, 0.013, 23.343], [1.99, 7.094, 18.13], [5.757, 0.014, 21.958], [3.353, 0.036, 19.644], [2.992, 8.771, 23.715], [8.277, 7.013, 21.764], [7.082, 3.556, 18.238], [4.469, 8.83, 19.823], [0.765, 1.573, 18.242], [8.28, 3.514, 21.765], [7.167, 8.695, 19.953], [4.285, 3.514, 23.346], [6.869, 5.267, 22.249], [4.638, 0.019, 17.952], [0.731, 5.437, 18.298], [5.752, 7.015, 21.956], [0.186, 1.763, 23.766], [0.185, 8.765, 23.768], [5.916, 1.775, 18.265], [4.73, 7.069, 18.126], [8.364, 3.53, 19.729], [7.162, 1.731, 20.11], [9.633, 5.085, 19.514], [3.032, 0.015, 21.757], [5.433, 8.763, 23.771], [1.916, 8.806, 20.115], [9.537, 3.514, 23.346], [4.374, 5.218, 19.822], [1.618, 5.268, 22.244], [1.891, 1.634, 20.053], [9.274, 1.896, 14.062], [10.013, 10.386, 18.117], [1.622, 1.766, 22.242], [0.501, 7.017, 21.953], [4.548, 0.291, 14.802], [6.872, 1.764, 22.251], [4.429, 1.813, 19.743], [0.099, 4.725, 16.552], [5.908, 8.768, 18.243], [8.508, 7.001, 19.579], [5.757, 3.515, 21.959], [7.121, 5.349, 20.103], [1.621, 8.766, 22.241], [0.506, 0.016, 21.952], [0.183, 5.265, 23.768], [5.43, 5.265, 23.772], [1.656, 3.496, 18.287], [3.204, 3.52, 19.593], [9.535, 7.015, 23.345], [8.283, 0.008, 21.765], [1.887, 5.329, 20.093], [9.666, 8.758, 19.991], [4.465, 3.557, 17.847], [8.537, 0.021, 19.592], [3.03, 3.516, 21.762], [9.54, 0.012, 23.345], [8.243, 5.267, 23.719], [8.246, 1.766, 23.72], [0.613, 8.734, 18.56], [2.99, 5.27, 23.715], [2.077, 10.404, 17.97], [7.351, 6.094, 13.729], [6.87, 8.764, 22.249], [3.025, 7.024, 21.759], [0.504, 3.517, 21.953], [2.993, 1.767, 23.714], [4.282, 7.016, 23.344], [5.433, 1.764, 23.771], [3.345, 7.04, 19.651], [10.422, 9.133, 13.591], [8.243, 8.764, 23.722], [5.789, 5.287, 18.328], [5.681, 8.795, 13.446], [9.63, 1.988, 19.378], [6.417, 9.093, 11.685], [3.575, 9.917, 16.19], [9.131, 7.385, 13.484], [0.456, 2.017, 16.305], [6.201, 3.664, 13.848], [3.27, 3.44, 14.441], [5.819, 5.242, 16.263], [6.034, 2.118, 16.238], [7.364, 2.266, 14.751], [9.111, 7.136, 15.335], [8.397, 3.909, 15.517], [7.276, 6.873, 17.924], [7.166, 0.064, 18.142], [9.981, 7.121, 18.131], [4.801, 3.628, 15.665], [8.91, 0.112, 13.048], [7.708, 5.843, 15.806], [8.224, 8.748, 12.458], [10.244, 3.381, 15.265], [10.177, 6.362, 12.588]]}, "structure_after_r2SCAN": {"cell_angstrom": [10.5, 10.5, 29.0], "elements": "O Si Si Si O O O Si O O O Si Si O Si O Si Si Si O Si O O Si O O O Si Si O O O O O Si O O Si O O Si O O O O Si O O Si O O O O Si O Si O O O Si Si O O Si O O O O O O O O Hf O O Hf O O O O Hf O O Hf Hf O Hf O O O Hf O Hf O O O O O Hf O Hf O O O Hf O O Hf O O Hf Hf O O Hf O O O O Hf Hf O O O O Hf O Hf O O Hf O O O Hf O O O Hf O Hf O O Hf O O Sc Sc Nb O O O O O Sc O O O O O Sc Sc Sc O Nb O", "tags": "1110001111100100011011100101100111000101100000110010101100000111001000012121221112122112221111122121211122121111212222112211112222121122222211211111111111111111111111", "positions_angstrom": [[2.817, 4.937, 12.118], [3.949, 5.346, 11.061], [6.731, 6.951, 9.148], [1.159, 3.825, 6.017], [6.919, 7.622, 6.033], [6.469, 1.469, 6.254], [9.838, 4.253, 9.943], [8.208, 4.294, 10.233], [0.476, 0.631, 10.787], [5.741, 9.026, 15.87], [1.942, 0.2, 12.938], [8.874, 3.632, 6.342], [10.361, 4.846, 8.518], [2.105, 9.142, 15.095], [3.841, 4.795, 5.821], [1.033, 4.197, 7.604], [7.846, 0.888, 6.932], [7.191, 1.311, 9.894], [4.154, 0.132, 10.016], [4.77, 3.497, 5.422], [6.66, 4.947, 12.703], [7.73, 0.587, 11.229], [1.679, 2.645, 12.194], [8.081, 8.376, 6.916], [1.217, 0.791, 8.254], [7.549, 5.595, 9.517], [1.856, 8.238, 7.434], [1.591, 9.231, 13.581], [0.896, 10.189, 9.486], [8.982, 2.022, 6.636], [10.392, 9.069, 8.886], [5.39, 5.386, 11.794], [4.275, 9.382, 11.081], [7.315, 0.139, 14.101], [2.26, 1.358, 7.151], [3.602, 4.779, 7.42], [3.718, 9.927, 8.644], [5.929, 9.773, 14.411], [2.317, 4.683, 5.228], [7.512, 2.883, 9.813], [2.226, 3.854, 13.147], [7.567, 8.204, 8.476], [1.594, 2.268, 6.002], [10.159, 4.002, 5.391], [4.715, 6.122, 5.499], [6.066, 3.047, 6.305], [3.466, 6.845, 10.566], [5.584, 0.87, 9.937], [0.318, 7.854, 7.91], [0.245, 6.421, 8.684], [1.928, 9.109, 10.216], [8.157, 9.908, 6.375], [0.814, 4.337, 13.825], [4.162, 3.597, 8.362], [7.891, 4.367, 11.809], [2.998, 8.286, 11.139], [7.372, 3.883, 5.781], [3.384, 2.216, 7.963], [7.768, 0.681, 8.517], [3.17, 9.232, 7.268], [5.41, 7.195, 6.509], [4.036, 4.203, 9.867], [6.174, 7.58, 10.478], [1.804, 1.163, 11.67], [5.585, 6.609, 8.024], [2.811, 0.039, 6.375], [3.051, 1.136, 10.619], [9.612, 7.793, 6.789], [8.996, 4.578, 7.665], [4.389, 8.449, 6.577], [5.712, 3.369, 7.877], [2.393, 8.162, 12.625], [4.434, 0.105, 22.966], [2.122, 7.137, 17.741], [5.907, 0.106, 21.581], [3.488, 0.145, 19.293], [3.142, 8.863, 23.338], [8.427, 7.105, 21.387], [7.256, 3.65, 17.855], [4.593, 8.926, 19.476], [0.906, 1.673, 17.866], [8.43, 3.606, 21.388], [7.318, 8.784, 19.605], [4.435, 3.606, 22.969], [7.019, 5.359, 21.873], [4.782, 0.127, 17.633], [0.822, 5.49, 17.941], [5.902, 7.107, 21.579], [0.336, 1.856, 23.389], [0.335, 8.857, 23.392], [6.058, 1.872, 17.935], [4.886, 7.151, 17.811], [8.527, 3.632, 19.353], [7.319, 1.837, 19.737], [9.794, 5.209, 19.247], [3.181, 0.107, 21.381], [5.582, 8.855, 23.394], [2.043, 8.894, 19.717], [9.686, 3.606, 22.97], [4.498, 5.307, 19.49], [1.768, 5.36, 21.867], [2.029, 1.751, 19.683], [9.341, 1.882, 13.793], [10.166, 10.484, 17.744], [1.772, 1.858, 21.866], [0.651, 7.109, 21.576], [4.626, 0.27, 14.434], [7.022, 1.856, 21.874], [4.574, 1.911, 19.417], [-0.211, 4.62, 16.441], [6.034, 8.864, 17.941], [8.673, 7.092, 19.222], [5.906, 3.607, 21.582], [7.265, 5.427, 19.742], [1.771, 8.858, 21.865], [0.656, 0.108, 21.576], [0.333, 5.358, 23.392], [5.58, 5.357, 23.395], [1.821, 3.595, 17.872], [3.337, 3.613, 19.231], [9.684, 7.107, 22.969], [8.433, 0.1, 21.389], [2.009, 5.406, 19.715], [9.82, 8.853, 19.59], [4.628, 3.64, 17.545], [8.697, 0.12, 19.21], [3.179, 3.608, 21.385], [9.689, 0.104, 22.968], [8.393, 5.359, 23.343], [8.396, 1.858, 23.344], [0.759, 8.815, 18.144], [3.139, 5.362, 23.338], [2.232, 10.539, 17.609], [7.405, 6.143, 13.544], [7.02, 8.857, 21.872], [3.175, 7.116, 21.383], [0.654, 3.609, 21.577], [3.143, 1.859, 23.338], [4.432, 7.108, 22.967], [5.583, 1.856, 23.395], [3.46, 7.121, 19.273], [10.465, 9.109, 13.421], [8.393, 8.856, 23.345], [5.933, 5.376, 18.014], [5.789, 8.688, 13.252], [9.78, 2.085, 19.003], [6.48, 9.138, 11.526], [3.675, 10.027, 15.922], [9.174, 7.35, 13.176], [0.589, 2.034, 15.927], [6.125, 3.702, 13.621], [3.248, 3.515, 14.322], [5.976, 5.319, 15.968], [6.097, 2.154, 15.907], [7.341, 2.245, 14.362], [9.336, 7.051, 15.012], [8.359, 3.857, 15.08], [7.446, 6.925, 17.582], [7.316, 0.149, 17.785], [10.121, 7.2, 17.759], [4.895, 3.734, 15.406], [9.027, 0.085, 12.81], [7.94, 5.818, 15.62], [8.333, 8.767, 12.156], [10.212, 3.352, 14.966], [10.193, 6.385, 12.194]]}, "run_times": ["melt and quench of 2 cells with the learned potential PET-MAD, 64 runs (166 atoms): 2,977 to 4,756 s each on 4 vCPUs (AMD EPYC, Intel Xeon).", "r²SCAN relaxation, 128 runs (166 atoms): 106 to 1,069 s each on 16 vCPUs (AMD EPYC, Intel Xeon).", "HSE06 single point, 4 runs (166 atoms): 467 to 502 s each on 16 vCPUs (AMD EPYC)."]}